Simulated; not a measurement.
{"formula": "RaBr2F8", "space_group": "I-4", "property": "relaxed structure and formation energy", "method": {"name": "r²SCAN", "program": "dft", "known_error": "On oxides and halides in our tests, it missed measured formation enthalpies by 0.07 eV per atom and volumes by 1% on average."}, "notes": ["A learned potential took the relaxation's first steps, and DFT finished it. No distortion of lower symmetry was looked for, except any that an order of spins or orbitals brings, so the crystal may be unstable against one.", "The values with spin–orbit coupling rest on a further run, with no atom moved. All the others leave it out.", "The hull is built from a list of measured and predicted phases of these elements, in the same method. Most of those were relaxed by a learned potential and then loosely by DFT, which in a few left the potential's cell as it was.", "A label such as Ra1 counts that element's sites, in the structure's order.", "The formation energy is relative to bcc Ra, solid Br₂ and F₂ molecules.", "Our list of phases has no other structure of this formula, so none was compared.", "Nearly all the compounds of Ra from which the hull is built are copies of like elements' compounds, so a missing competing phase is likelier than usual.", "Radium has no stable isotope, so this crystal is radioactive.", "The gap of a halide in r²SCAN is typically 25 to 35% too narrow, by our tests."], "structure": {"cell": {"a": 9.802, "c": 8.156}, "sites": [["Ra", "2a", 0, 0, 0], ["Ra", "2c", 0, 0.5, 0.25], ["Br", "8g", 0.1576, 0.2232, 0.6359], ["F", "8g", 0.0162, 0.8146, 0.7265], ["F", "8g", 0.0589, 0.7815, 0.2524], ["F", "8g", 0.0928, 0.3822, 0.5331], ["F", "8g", 0.1601, 0.2512, 0.0498]], "relaxed_in": "r²SCAN", "before_relaxation": {"source": "a guess, made by putting other elements into another crystal's structure, with its cell estimated from like compounds, by learned potentials and a fit to DFT's volumes", "space_group": "I-4", "cell": {"a": 9.649, "c": 8.016}, "sites": [["Ra", "2a", 0, 0, 0], ["Ra", "2c", 0, 0.5, 0.25], ["Br", "8g", 0.1626, 0.2153, 0.6294], ["F", "8g", 0.0144, 0.8079, 0.7325], ["F", "8g", 0.0411, 0.7852, 0.2551], ["F", "8g", 0.1139, 0.3836, 0.5218], ["F", "8g", 0.1522, 0.2737, 0.0328]]}}, "values": {"formation_energy_eV_per_atom": -1.851, "energy_above_hull_meV_per_atom": 0, "cohesive_energy_eV_per_atom": 2.87, "band_gap_eV": 3.9, "gap_is_direct": true, "least_direct_gap_eV": 3.9, "density_g_per_cm3": 4.56, "volume_Å3_per_atom": 17.81, "magnetic_order": "none", "formation_energy_with_spin_orbit_eV_per_atom": -1.85, "band_gap_with_spin_orbit_eV": 3.86, "least_direct_gap_with_spin_orbit_eV": 3.86, "dimensions_of_bonding": 3, "is_polar": false, "nearest_neighbours_Å": {"Br–F": 1.88, "Ra–F": 2.74}, "neighbours": {"Ra1": "12 F (4 at 2.88, 4 at 2.95 and 4 at 3.03 Å) [distorted RaF₁₂ cuboctahedron]", "Ra2": "12 F (4 at 2.74, 4 at 2.82 and 4 at 3.33 Å)", "Br": "4 F (1 at 1.88, 1 at 1.89 and 2 at 1.94 Å) [BrF₄ square, angles 86 to 92°]", "F1 and F3": "1 Br at 1.88 to 1.89 Å and 1 Ra at 2.74 to 2.88 Å", "F2": "1 Br at 1.94 Å and 2 Ra at 2.82 and 3.03 Å", "F4": "1 Br at 1.94 Å and 2 Ra at 2.95 and 3.33 Å"}, "lowest_mixture_of_other_formulas": [{"formula": "BrF3", "space_group": "Cmc2_1", "share_of_atoms": 0.727, "formation_energy_eV_per_atom": -0.918, "structure_is_from": "the Materials Project"}, {"formula": "RaF2", "space_group": "Fm-3m", "share_of_atoms": 0.273, "formation_energy_eV_per_atom": -4.072}], "energy_above_that_mixture_meV_per_atom": -73}, "notes_on_the_results": {"notes": ["Through its 12 F, each Ra shares edges with 4 Ra and 4 Br, and corners with 4 Br. Through its 4 F, Br shares edges with 2 Ra, and corners with 2 Ra.", "No moments survive from a start with parallel spins.", "The band gap is direct, at the zone-boundary point k = (1, 0, 0). The conduction bands are as low at a point near k = (0, 0, 0.8), to within 0.01 eV. Here k is in the reciprocal axes of the conventional cell."]}, "run_times": {"relaxation_and_ground_state": ["The learned potential PET-MAD, first guess at the structure, which DFT may not use (22 atoms): 5 s on 4 vCPUs (AMD EPYC).", "r²SCAN single point, 3 runs (22 atoms): from 15 s (3×3×3 k-mesh) to 62 s (3×3×3 k-mesh, spin-polarised) on 4 vCPUs (Intel Xeon), summing to 2.0 min.", "r²SCAN relaxation (22 atoms, 3×3×3 k-mesh, 14 steps): 98 s on 16 vCPUs (Intel Xeon).", "r²SCAN single point with band energies, 2 runs (22 atoms, 3×3×3 k-mesh): 19 s (bands at 22 k-points) and 38 s (bands at 47 k-points) on 16 vCPUs (Intel Xeon).", "r²SCAN+SOC single point with band energies (22 atoms, 3×3×3 k-mesh, bands at 10 k-points): 78 s on 16 vCPUs (Intel Xeon).", "Together these used 71 vCPU-minutes."]}}